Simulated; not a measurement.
{"formula": "Y4Si2O7S3", "space_group": "I4_1/amd", "property": "point defect", "of": {"defect": "P on Si's site"}, "method": {"name": "DD-RSH-CAM supercell at one k-point, with the atoms held where r²SCAN left them after a search in PBEsol, and corrected for its size", "program": "VASP 6.6.1, with our DFT code for the band gap and the permittivities, and pydefect 0.10.1 for the correction", "known_error": "Seventeen donors' levels were 0.19 eV from measured ones on average, but the six deeper than 0.1 eV were 0.4 off and the worst 1.7."}, "notes": ["Charges from +1 to −1 were calculated, in a supercell of 64 atoms whose images lie 10.7 Å apart. There, at one mean-value k-point, away from Γ, VASP relaxed eleven defect structures with PBEsol, and then, with r²SCAN, the best at each charge that the defect held. A relaxation stops, often at its first step in the second functional, once it is predicted to gain under 4 meV more in the first or 8 meV in the second, and that gain is counted. One that runs out of steps may have up to 50 meV left. The size correction (after Kumagai and Oba) uses a static permittivity of 16.4 to 19.5 by axis.", "VASP then ran DD-RSH-CAM on four of the defect's structures and on the perfect cell, with the atoms held. Those are the states that were stable in r²SCAN or might become so, and the hybrid hasn't tested any other charge. The valence-band top is the perfect cell's highest level, moved by r²SCAN's step from its k-point to the true top, and the gap of 4.2 eV is DD-RSH-CAM's by our DFT code. DD-RSH-CAM's share of exact exchange falls from 100% at short range to 21% at long range, which is the inverse of the crystal's electronic permittivity, and is half way between at 0.3 Å.", "Only the nearest neighbours are listed, so longer bonds may be left out.", "In our tests on nine oxides of Zn, Cd or main-group metals, DD-RSH-CAM's gap was always wider than the measured one, by 0.7 eV on average. So this gap may be too wide, and levels may lie nearer one edge or both than is given.", "The remaining notes are on the crystal's structure and ground state.", "The gap in r²SCAN is typically 20 to 30% too narrow, by our tests."], "caution": "Some of these results are doubtful; see the notes after them.", "values": {"host_band_gap_eV": 4.2, "stable_charges": [1, -1], "transition_levels": [{"charges": "+1/-1", "above_valence_band_eV": 3.56, "below_conduction_band_eV": 0.63}]}, "structure": {"origin_choice": 2, "cell": {"a": 11.674, "c": 13.638}, "sites": [["Y", "16g", 0.1718, 0.4218, 0.875], ["Y", "16h", 0, 0.0136, 0.3409], ["Si", "16h", 0, 0.1249, 0.0961], ["O", "8e", 0, 0.25, 0.1482], ["O", "16h", 0, 0.0178, 0.1738], ["O", "32i", 0.1224, 0.1089, 0.0415], ["S", "4a", 0, 0.75, 0.125], ["S", "4b", 0, 0.25, 0.375], ["S", "16f", 0.3535, 0, 0]], "relaxed_in": "r²SCAN", "starting_structure": "a measured one from the Crystallography Open Database"}, "ground_state": {"method": "r²SCAN", "program": "our DFT code", "energy_above_hull_meV_per_atom": 0, "magnetic_order": "none"}, "notes_on_the_results": {"notes": ["As the Fermi level rises through the gap, the defect's charge goes from +1 to −1. (+1/−1) lies 3.56 eV above the valence-band top and 0.63 eV below the conduction-band bottom. It takes more than one electron at once (negative U), and there the charge 0 lies 0.57 eV higher by a hydrogen-like estimate.", "Counting from the valence-band top, the study from r²SCAN's energies, in HSE06's gap of 3.5 eV, has (+1/−1) at 2.83 eV. That puts (+1/−1) 0.70 eV below HSE06's conduction-band bottom.", "At a charge of +1, it has 4 O at 1.54 Å, where Si had 4 O at 1.63 Å. At a charge of −1, it has 4 O at 1.67 to 1.78 Å, where Si had 4 O at 1.63 Å, and lies 0.6 Å off the site.", "At a charge of −1, DD-RSH-CAM leaves a force of 0.9 eV/Å, net of any in the perfect cell, on an atom, so that state might gain up to some tenths of an eV by relaxing."]}, "run_times": {"this_property": ["Our DFT code, r²SCAN DFPT permittivity and Born charges with their ground state (64 atoms, 16 k-points, further k-points of its own for the field's response): 68 s on 16 vCPUs (AMD EPYC).", "Our DFT code, RPA@r²SCAN dielectric matrix at one q-point with its ground state (64 atoms, 1 k-point, 3,876 empty bands, 100 eV screening cutoff): 4.9 min on 16 vCPUs (AMD EPYC).", "Our DFT code, DD-RSH-CAM single point (64 atoms, 16 k-points): 4.4 min on 32 vCPUs (AMD EPYC).", "Our DFT code, DD-RSH-CAM's screened stand-in single point with band energies (64 atoms, 16 k-points, bands at 1 k-point): 8.8 min on 32 vCPUs (AMD EPYC).", "Our DFT code, r²SCAN single point (64 atoms, 16 k-points): 24 s on 4 vCPUs (Intel Xeon 6975P-C).", "Our DFT code, HSE06 single point with band energies (64 atoms, 16 k-points, bands at 1 k-point): 4.5 min on 32 vCPUs (AMD EPYC).", "Our DFT code, r²SCAN single point with band energies (64 atoms, 3×3×3 k-mesh, bands at 4 k-points): 14 s on 16 vCPUs (AMD EPYC).", "Our DFT code, r²SCAN DFPT Γ-point phonons, permittivity and Born charges with their ground state (64 atoms, 16 k-points, further k-points of its own for the field's response): 3.7 min on 16 vCPUs (AMD EPYC).", "pydefect, finite-size charge corrections, 15 runs: 2 to 3 s each on 4 vCPUs (AMD EPYC), summing to 33 s.", "Its runs, timed or not, include those on the perfect crystal, and the semilocal search for the defect's structures."]}}